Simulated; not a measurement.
{"series": "dissociative adsorption, as the cover of the other sites changes (reaction: SnH₄(g) → SnH₃* + H*; crystal: Si; face: (001)-2×1; at the two atoms of one dimer (bare Ge and bare Ge))", "what_changes": "the cover of the other sites", "about": "These values are gathered from the members' own records, and the series may have further members that aren't given here. A pair of members is compared in the methods that have both. The methods disagree on it if two put it in opposite orders, each by more than any stated margin, and it's otherwise too close to tell if one is within that margin. Signs are counted likewise. A percentage is null where the mean size is within the margin. Agreement between methods doesn't show that they're right.", "quantities": [{"quantity": "the barrier from the lowest earlier minimum on the surface to the saddle, in eV", "methods_and_checks": [{"for": ["H"], "about": "Plane-wave PAW DFT on slabs in the DFT code, with no zero-point terms. A learned potential proposed the structures, r²SCAN+rVV10 converged them, and any other method is a single point on those. This sort of step missed our check against measurements. Against 3 measured activation energies of hydrides' and HCl's sticking on Si(001) and Ge(001), with zero-point terms added and the lowest of our mechanisms for each, r²SCAN+rVV10 was off by 0.33 eV on average (98% of their mean size), and too low in each. On the same structures the error was 0.26 eV (77%) in HSE06-D3(BJ), 0.21 eV (62%) in rev-vdW-DF2, 0.19 eV (57%) in RPBE. An apparent activation energy of sticking is only a rough measure of the saddle's energy from the gas. RPBE has no dispersion term, so can put a state that dispersion binds, as it does a large adsorbed molecule, far too high. The methods' agreement is therefore also counted without it. A value “on a cluster” is a hybrid's on the slab, corrected to the named method on a cluster that is cut from it, and so isn't independent of that hybrid's."}, {"for": ["none"], "about": "Plane-wave PAW DFT on slabs in the DFT code, with no zero-point terms. A learned potential proposed the structures, r²SCAN+rVV10 converged them, and any other method is a single point on those. This sort of step missed our check against measurements. Against 3 measured activation energies of hydrides' and HCl's sticking on Si(001) and Ge(001), with zero-point terms added and the lowest of our mechanisms for each, r²SCAN+rVV10 was off by 0.33 eV on average (98% of their mean size), and too low in each. On the same structures the error was 0.26 eV (77%) in HSE06-D3(BJ), 0.21 eV (62%) in rev-vdW-DF2, 0.19 eV (57%) in RPBE. An apparent activation energy of sticking is only a rough measure of the saddle's energy from the gas. RPBE has no dispersion term, so can put a state that dispersion binds, as it does a large adsorbed molecule, far too high. The methods' agreement is therefore also counted without it."}], "members": [{"member": "H", "r²SCAN+rVV10": 0.12, "CCSD(T) on a cluster": 0.18, "HSE06-D3(BJ)": 0.14, "rev-vdW-DF2": 0.19, "RPBE": 0.21, "ωB97M-V": 0.22}, {"member": "none", "r²SCAN+rVV10": 0.24, "HSE06-D3(BJ)": 0.33, "rev-vdW-DF2": 0.35, "RPBE": 0.23}], "agreement": {"margin": 0.03, "all methods but CCSD(T) on a cluster and RPBE": {"on_each_member's_sign": {"agree": 2, "disagree": 0}, "on_each_pair's_order": {"agree": 1, "disagree": 0}}, "all methods": {"on_each_member's_sign": {"agree": 2, "disagree": 0}, "on_each_pair's_order": {"agree": 0, "disagree": 0, "too_close_to_tell": 1}}, "HSE06-D3(BJ) against r²SCAN+rVV10": {"on_each_member's_sign": {"agree": 2, "disagree": 0}, "on_each_pair's_order": {"agree": 1, "disagree": 0}, "mean_difference": 0.055, "mean_absolute_difference_as_percent_of_the_mean_size": 30.6, "mean_absolute_difference_in_changes_between_members_as_percent_of_their_mean_size": 58.3}, "rev-vdW-DF2 against r²SCAN+rVV10": {"on_each_member's_sign": {"agree": 2, "disagree": 0}, "on_each_pair's_order": {"agree": 1, "disagree": 0}, "mean_difference": 0.09, "mean_absolute_difference_as_percent_of_the_mean_size": 50.0, "mean_absolute_difference_in_changes_between_members_as_percent_of_their_mean_size": 33.3}, "RPBE against r²SCAN+rVV10": {"on_each_member's_sign": {"agree": 2, "disagree": 0}, "on_each_pair's_order": {"agree": 0, "disagree": 0, "too_close_to_tell": 1}, "mean_difference": 0.04, "mean_absolute_difference_as_percent_of_the_mean_size": 27.8, "mean_absolute_difference_in_changes_between_members_as_percent_of_their_mean_size": 83.3}}}, {"quantity": "the largest rise on the whole way from the reactants to the products, any desorption included, in eV", "methods_and_checks": [{"for": ["H"], "about": "Plane-wave PAW DFT on slabs in the DFT code, with no zero-point terms. A learned potential proposed the structures, r²SCAN+rVV10 converged them, and any other method is a single point on those. This sort of step missed our check against measurements. Against 3 measured activation energies of hydrides' and HCl's sticking on Si(001) and Ge(001), with zero-point terms added and the lowest of our mechanisms for each, r²SCAN+rVV10 was off by 0.33 eV on average (98% of their mean size), and too low in each. On the same structures the error was 0.26 eV (77%) in HSE06-D3(BJ), 0.21 eV (62%) in rev-vdW-DF2, 0.19 eV (57%) in RPBE. An apparent activation energy of sticking is only a rough measure of the saddle's energy from the gas. RPBE has no dispersion term, so can put a state that dispersion binds, as it does a large adsorbed molecule, far too high. The methods' agreement is therefore also counted without it. A value “on a cluster” is a hybrid's on the slab, corrected to the named method on a cluster that is cut from it, and so isn't independent of that hybrid's."}, {"for": ["none"], "about": "Plane-wave PAW DFT on slabs in the DFT code, with no zero-point terms. A learned potential proposed the structures, r²SCAN+rVV10 converged them, and any other method is a single point on those. This sort of step missed our check against measurements. Against 3 measured activation energies of hydrides' and HCl's sticking on Si(001) and Ge(001), with zero-point terms added and the lowest of our mechanisms for each, r²SCAN+rVV10 was off by 0.33 eV on average (98% of their mean size), and too low in each. On the same structures the error was 0.26 eV (77%) in HSE06-D3(BJ), 0.21 eV (62%) in rev-vdW-DF2, 0.19 eV (57%) in RPBE. An apparent activation energy of sticking is only a rough measure of the saddle's energy from the gas. RPBE has no dispersion term, so can put a state that dispersion binds, as it does a large adsorbed molecule, far too high. The methods' agreement is therefore also counted without it."}], "members": [{"member": "H", "r²SCAN+rVV10": 0.12, "CCSD(T) on a cluster": 0.18, "HSE06-D3(BJ)": 0.14, "rev-vdW-DF2": 0.19, "RPBE": 0.21, "ωB97M-V": 0.22}, {"member": "none", "r²SCAN+rVV10": 0.24, "HSE06-D3(BJ)": 0.33, "rev-vdW-DF2": 0.35, "RPBE": 0.23}], "agreement": {"margin": 0.03, "all methods but CCSD(T) on a cluster and RPBE": {"on_each_member's_sign": {"agree": 2, "disagree": 0}, "on_each_pair's_order": {"agree": 1, "disagree": 0}}, "all methods": {"on_each_member's_sign": {"agree": 2, "disagree": 0}, "on_each_pair's_order": {"agree": 0, "disagree": 0, "too_close_to_tell": 1}}, "HSE06-D3(BJ) against r²SCAN+rVV10": {"on_each_member's_sign": {"agree": 2, "disagree": 0}, "on_each_pair's_order": {"agree": 1, "disagree": 0}, "mean_difference": 0.055, "mean_absolute_difference_as_percent_of_the_mean_size": 30.6, "mean_absolute_difference_in_changes_between_members_as_percent_of_their_mean_size": 58.3}, "rev-vdW-DF2 against r²SCAN+rVV10": {"on_each_member's_sign": {"agree": 2, "disagree": 0}, "on_each_pair's_order": {"agree": 1, "disagree": 0}, "mean_difference": 0.09, "mean_absolute_difference_as_percent_of_the_mean_size": 50.0, "mean_absolute_difference_in_changes_between_members_as_percent_of_their_mean_size": 33.3}, "RPBE against r²SCAN+rVV10": {"on_each_member's_sign": {"agree": 2, "disagree": 0}, "on_each_pair's_order": {"agree": 0, "disagree": 0, "too_close_to_tell": 1}, "mean_difference": 0.04, "mean_absolute_difference_as_percent_of_the_mean_size": 27.8, "mean_absolute_difference_in_changes_between_members_as_percent_of_their_mean_size": 83.3}}}, {"quantity": "the saddle's energy from the gas, in eV", "methods_and_checks": [{"for": ["H"], "about": "Plane-wave PAW DFT on slabs in the DFT code, with no zero-point terms. A learned potential proposed the structures, r²SCAN+rVV10 converged them, and any other method is a single point on those. This sort of step missed our check against measurements. Against 3 measured activation energies of hydrides' and HCl's sticking on Si(001) and Ge(001), with zero-point terms added and the lowest of our mechanisms for each, r²SCAN+rVV10 was off by 0.33 eV on average (98% of their mean size), and too low in each. On the same structures the error was 0.26 eV (77%) in HSE06-D3(BJ), 0.21 eV (62%) in rev-vdW-DF2, 0.19 eV (57%) in RPBE. An apparent activation energy of sticking is only a rough measure of the saddle's energy from the gas. RPBE has no dispersion term, so can put a state that dispersion binds, as it does a large adsorbed molecule, far too high. The methods' agreement is therefore also counted without it. A value “on a cluster” is a hybrid's on the slab, corrected to the named method on a cluster that is cut from it, and so isn't independent of that hybrid's."}, {"for": ["none"], "about": "Plane-wave PAW DFT on slabs in the DFT code, with no zero-point terms. A learned potential proposed the structures, r²SCAN+rVV10 converged them, and any other method is a single point on those. This sort of step missed our check against measurements. Against 3 measured activation energies of hydrides' and HCl's sticking on Si(001) and Ge(001), with zero-point terms added and the lowest of our mechanisms for each, r²SCAN+rVV10 was off by 0.33 eV on average (98% of their mean size), and too low in each. On the same structures the error was 0.26 eV (77%) in HSE06-D3(BJ), 0.21 eV (62%) in rev-vdW-DF2, 0.19 eV (57%) in RPBE. An apparent activation energy of sticking is only a rough measure of the saddle's energy from the gas. RPBE has no dispersion term, so can put a state that dispersion binds, as it does a large adsorbed molecule, far too high. The methods' agreement is therefore also counted without it."}], "members": [{"member": "H", "r²SCAN+rVV10": -0.39, "CCSD(T) on a cluster": -0.32, "HSE06-D3(BJ)": -0.47, "rev-vdW-DF2": -0.23, "RPBE": 0.18, "ωB97M-V": -0.32}, {"member": "none", "r²SCAN+rVV10": -0.46, "HSE06-D3(BJ)": -0.51, "rev-vdW-DF2": -0.29, "RPBE": 0.13}], "agreement": {"margin": 0.03, "all methods but CCSD(T) on a cluster and RPBE": {"on_each_member's_sign": {"agree": 2, "disagree": 0}, "on_each_pair's_order": {"agree": 1, "disagree": 0}}, "all methods": {"on_each_member's_sign": {"agree": 0, "disagree": 2}, "on_each_pair's_order": {"agree": 1, "disagree": 0}}, "HSE06-D3(BJ) against r²SCAN+rVV10": {"on_each_member's_sign": {"agree": 2, "disagree": 0}, "on_each_pair's_order": {"agree": 1, "disagree": 0}, "mean_difference": -0.065, "mean_absolute_difference_as_percent_of_the_mean_size": 15.3, "mean_absolute_difference_in_changes_between_members_as_percent_of_their_mean_size": 42.9}, "rev-vdW-DF2 against r²SCAN+rVV10": {"on_each_member's_sign": {"agree": 2, "disagree": 0}, "on_each_pair's_order": {"agree": 1, "disagree": 0}, "mean_difference": 0.165, "mean_absolute_difference_as_percent_of_the_mean_size": 38.8, "mean_absolute_difference_in_changes_between_members_as_percent_of_their_mean_size": 14.3}, "RPBE against r²SCAN+rVV10": {"on_each_member's_sign": {"agree": 0, "disagree": 2}, "on_each_pair's_order": {"agree": 1, "disagree": 0}, "mean_difference": 0.58, "mean_absolute_difference_as_percent_of_the_mean_size": 136.5, "mean_absolute_difference_in_changes_between_members_as_percent_of_their_mean_size": 28.6}}}, {"quantity": "the adsorption energy, in eV", "methods_and_checks": [{"for": ["H"], "about": "Plane-wave PAW DFT on slabs in the DFT code, with no zero-point terms. A learned potential proposed the structures, r²SCAN+rVV10 converged them, and any other method is a single point on those. This sort of step missed our check against measurements. Against 3 measured activation energies of hydrides' and HCl's sticking on Si(001) and Ge(001), with zero-point terms added and the lowest of our mechanisms for each, r²SCAN+rVV10 was off by 0.33 eV on average (98% of their mean size), and too low in each. On the same structures the error was 0.26 eV (77%) in HSE06-D3(BJ), 0.21 eV (62%) in rev-vdW-DF2, 0.19 eV (57%) in RPBE. An apparent activation energy of sticking is only a rough measure of the saddle's energy from the gas. RPBE has no dispersion term, so can put a state that dispersion binds, as it does a large adsorbed molecule, far too high. The methods' agreement is therefore also counted without it. A value “on a cluster” is a hybrid's on the slab, corrected to the named method on a cluster that is cut from it, and so isn't independent of that hybrid's."}, {"for": ["none"], "about": "Plane-wave PAW DFT on slabs in the DFT code, with no zero-point terms. A learned potential proposed the structures, r²SCAN+rVV10 converged them, and any other method is a single point on those. This sort of step missed our check against measurements. Against 3 measured activation energies of hydrides' and HCl's sticking on Si(001) and Ge(001), with zero-point terms added and the lowest of our mechanisms for each, r²SCAN+rVV10 was off by 0.33 eV on average (98% of their mean size), and too low in each. On the same structures the error was 0.26 eV (77%) in HSE06-D3(BJ), 0.21 eV (62%) in rev-vdW-DF2, 0.19 eV (57%) in RPBE. An apparent activation energy of sticking is only a rough measure of the saddle's energy from the gas. RPBE has no dispersion term, so can put a state that dispersion binds, as it does a large adsorbed molecule, far too high. The methods' agreement is therefore also counted without it."}], "members": [{"member": "H", "r²SCAN+rVV10": -0.51, "CCSD(T) on a cluster": -0.5, "HSE06-D3(BJ)": -0.61, "rev-vdW-DF2": -0.43, "RPBE": -0.04, "ωB97M-V": -0.54}, {"member": "none", "r²SCAN+rVV10": -0.7, "HSE06-D3(BJ)": -0.84, "rev-vdW-DF2": -0.64, "RPBE": -0.1}], "agreement": {"margin": 0.03, "all methods but CCSD(T) on a cluster and RPBE": {"on_each_member's_sign": {"agree": 2, "disagree": 0}, "on_each_pair's_order": {"agree": 1, "disagree": 0}}, "all methods": {"on_each_member's_sign": {"agree": 2, "disagree": 0}, "on_each_pair's_order": {"agree": 1, "disagree": 0}}, "HSE06-D3(BJ) against r²SCAN+rVV10": {"on_each_member's_sign": {"agree": 2, "disagree": 0}, "on_each_pair's_order": {"agree": 1, "disagree": 0}, "mean_difference": -0.12, "mean_absolute_difference_as_percent_of_the_mean_size": 19.8, "mean_absolute_difference_in_changes_between_members_as_percent_of_their_mean_size": 21.1}, "rev-vdW-DF2 against r²SCAN+rVV10": {"on_each_member's_sign": {"agree": 2, "disagree": 0}, "on_each_pair's_order": {"agree": 1, "disagree": 0}, "mean_difference": 0.07, "mean_absolute_difference_as_percent_of_the_mean_size": 11.6, "mean_absolute_difference_in_changes_between_members_as_percent_of_their_mean_size": 10.5}, "RPBE against r²SCAN+rVV10": {"on_each_member's_sign": {"agree": 2, "disagree": 0}, "on_each_pair's_order": {"agree": 1, "disagree": 0}, "mean_difference": 0.535, "mean_absolute_difference_as_percent_of_the_mean_size": 88.4, "mean_absolute_difference_in_changes_between_members_as_percent_of_their_mean_size": 68.4}}}, {"quantity": "the reaction energy, in eV", "methods_and_checks": [{"for": ["H"], "about": "Plane-wave PAW DFT on slabs in the DFT code, with no zero-point terms. A learned potential proposed the structures, r²SCAN+rVV10 converged them, and any other method is a single point on those. This sort of step missed our check against measurements. Against 3 measured activation energies of hydrides' and HCl's sticking on Si(001) and Ge(001), with zero-point terms added and the lowest of our mechanisms for each, r²SCAN+rVV10 was off by 0.33 eV on average (98% of their mean size), and too low in each. On the same structures the error was 0.26 eV (77%) in HSE06-D3(BJ), 0.21 eV (62%) in rev-vdW-DF2, 0.19 eV (57%) in RPBE. An apparent activation energy of sticking is only a rough measure of the saddle's energy from the gas. RPBE has no dispersion term, so can put a state that dispersion binds, as it does a large adsorbed molecule, far too high. The methods' agreement is therefore also counted without it. A value “on a cluster” is a hybrid's on the slab, corrected to the named method on a cluster that is cut from it, and so isn't independent of that hybrid's."}, {"for": ["none"], "about": "Plane-wave PAW DFT on slabs in the DFT code, with no zero-point terms. A learned potential proposed the structures, r²SCAN+rVV10 converged them, and any other method is a single point on those. This sort of step missed our check against measurements. Against 3 measured activation energies of hydrides' and HCl's sticking on Si(001) and Ge(001), with zero-point terms added and the lowest of our mechanisms for each, r²SCAN+rVV10 was off by 0.33 eV on average (98% of their mean size), and too low in each. On the same structures the error was 0.26 eV (77%) in HSE06-D3(BJ), 0.21 eV (62%) in rev-vdW-DF2, 0.19 eV (57%) in RPBE. An apparent activation energy of sticking is only a rough measure of the saddle's energy from the gas. RPBE has no dispersion term, so can put a state that dispersion binds, as it does a large adsorbed molecule, far too high. The methods' agreement is therefore also counted without it."}], "members": [{"member": "H", "r²SCAN+rVV10": -2.2, "CCSD(T) on a cluster": -2.31, "HSE06-D3(BJ)": -2.32, "rev-vdW-DF2": -1.87, "RPBE": -1.44, "ωB97M-V": -2.31}, {"member": "none", "r²SCAN+rVV10": -2.02, "HSE06-D3(BJ)": -2.12, "rev-vdW-DF2": -1.7, "RPBE": -1.24}], "agreement": {"margin": 0.03, "all methods but CCSD(T) on a cluster and RPBE": {"on_each_member's_sign": {"agree": 2, "disagree": 0}, "on_each_pair's_order": {"agree": 1, "disagree": 0}}, "all methods": {"on_each_member's_sign": {"agree": 2, "disagree": 0}, "on_each_pair's_order": {"agree": 1, "disagree": 0}}, "HSE06-D3(BJ) against r²SCAN+rVV10": {"on_each_member's_sign": {"agree": 2, "disagree": 0}, "on_each_pair's_order": {"agree": 1, "disagree": 0}, "mean_difference": -0.11, "mean_absolute_difference_as_percent_of_the_mean_size": 5.2, "mean_absolute_difference_in_changes_between_members_as_percent_of_their_mean_size": 11.1}, "rev-vdW-DF2 against r²SCAN+rVV10": {"on_each_member's_sign": {"agree": 2, "disagree": 0}, "on_each_pair's_order": {"agree": 1, "disagree": 0}, "mean_difference": 0.325, "mean_absolute_difference_as_percent_of_the_mean_size": 15.4, "mean_absolute_difference_in_changes_between_members_as_percent_of_their_mean_size": 5.6}, "RPBE against r²SCAN+rVV10": {"on_each_member's_sign": {"agree": 2, "disagree": 0}, "on_each_pair's_order": {"agree": 1, "disagree": 0}, "mean_difference": 0.77, "mean_absolute_difference_as_percent_of_the_mean_size": 36.5, "mean_absolute_difference_in_changes_between_members_as_percent_of_their_mean_size": 11.1}}}]}